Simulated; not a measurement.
{"formula": "CeFeW3O12", "space_group": "P-1", "property": "magnetic ground state among collinear orders", "method": {"name": "r²SCAN+U (U = 1 eV on Ce, 2.5 eV on Fe and 3 eV on W)", "program": "dft", "known_error": "On oxides and halides with a U in our tests, it told rightly whether a magnet has a net moment or is an antiferromagnet in 158 of 184, missed measured ordered moments by 0.3 μB on average, and gave an order to 10 of 11 that really have none. Its competing phases and elements may have used any of our builds. Put on one zero, their energies agreed within 0.13 meV per atom in nine of ten, but about one magnetic run in fifty ended in another state."}, "notes": ["The moments are spins alone, and a site's is that within a sphere whose radius is about 0.4 of its atom's shortest bond.", "A label such as Ce1 counts that element's sites, in the structure's order.", "The values with spin–orbit coupling rest on a further run, with no atom moved and the spins started along c. All the others leave it out. A small change in Ce's spin doesn't show that the coupling matters little.", "The electrons with a U may settle in several states, and this is the lowest that a search found in this cell. The moment on Ce is the spin alone, without the orbital moment, which opposes the spin and is usually larger.", "In our tests on oxides, the gap in r²SCAN with a U missed measured ones by 0.5 eV on average, and was about as often too wide as too narrow."], "caution": "Some of these results are doubtful; see the notes after them.", "structure": {"cell": {"a": 7.54, "b": 7.582, "c": 16.599, "alpha": 101.1, "beta": 95.77, "gamma": 98.72}, "sites": [["Ce", "2i", 0.0179, 0.2103, 0.3345], ["Ce", "2i", 0.3873, 0.636, 0.333], ["Fe", "2i", 0.2131, 0.0402, 0.0005], ["Fe", "2i", 0.2941, 0.4591, 0.999], ["W", "2i", 0.0033, 0.3582, 0.1415], ["W", "2i", 0.0693, 0.2884, 0.5916], ["W", "2i", 0.0747, 0.7903, 0.146], ["W", "2i", 0.4268, 0.7144, 0.85], ["W", "2i", 0.476, 0.7957, 0.5933], ["W", "2i", 0.4872, 0.1455, 0.8526], ["O", "2i", 0.0015, 0.1406, 0.0676], ["O", "2i", 0.0087, 0.9206, 0.3811], ["O", "2i", 0.0205, 0.3833, 0.8001], ["O", "2i", 0.0428, 0.2635, 0.4831], ["O", "2i", 0.062, 0.9891, 0.215], ["O", "2i", 0.0692, 0.5485, 0.3668], ["O", "2i", 0.117, 0.5108, 0.075], ["O", "2i", 0.1253, 0.2333, 0.9336], ["O", "2i", 0.1762, 0.7273, 0.7961], ["O", "2i", 0.1781, 0.3636, 0.2208], ["O", "2i", 0.2463, 0.8803, 0.0767], ["O", "2i", 0.2534, 0.6156, 0.9205], ["O", "2i", 0.2727, 0.753, 0.6366], ["O", "2i", 0.3104, 0.1452, 0.7796], ["O", "2i", 0.3038, 0.3576, 0.626], ["O", "2i", 0.3219, 0.7652, 0.2032], ["O", "2i", 0.3546, 0.3284, 0.371], ["O", "2i", 0.3774, 0.2633, 0.0674], ["O", "2i", 0.3809, 0.9902, 0.9218], ["O", "2i", 0.4224, 0.7238, 0.4848], ["O", "2i", 0.4351, 0.9683, 0.3783], ["O", "2i", 0.4587, 0.5223, 0.7824], ["O", "2i", 0.4778, 0.1085, 0.2023], ["O", "2i", 0.4964, 0.3619, 0.9319]], "relaxed_in": "r²SCAN+U (U = 1 eV on Ce, 2.5 eV on Fe and 3 eV on W)", "starting_structure": "a calculated one from the Open Quantum Materials Database"}, "values": {"magnetic_order": "ferrimagnetic", "kind_of_order_is_decided_in_this_method": false, "net_moment_μB_per_formula_unit": 1.0, "magnetisation_T": 0.051, "site_moments_μB": {"Ce1": 0.92, "Ce2": 0.94, "Fe1": 3.95, "Fe2": -3.97, "O1": 0.1, "O7": -0.09, "O11": 0.11, "O12": -0.11, "O18": 0.03, "O19": 0.11, "O24": -0.13}, "with_spin_orbit": {"sizes_of_spin_moments_μB": {"Ce": 0.91, "Fe": 3.96}, "net_spin_moment_μB_per_formula_unit": 0.99}, "without_it_on_the_same_k_points": {"sizes_of_spin_moments_μB": {"Ce": 0.93, "Fe": 3.96}, "net_spin_moment_μB_per_formula_unit": 1.0}, "list_of_orders": [{"order": "spins opposed in none of the Fe2–Fe2 pairs at 3.07 Å, all of the Fe1–Fe2 pairs at 3.15 Å, none of the Ce1–Ce2 pairs at 3.94 Å and all of the Ce1–Ce1 pairs at 6.40 Å", "energy_meV_per_magnetic_atom": -1.8}, {"order": "the ground state's order (spins opposed in none of the Fe2–Fe2 pairs at 3.07 Å, all of the Fe1–Fe2 pairs at 3.15 Å, none of the Ce1–Ce2 pairs at 3.94 Å and none of the Ce1–Ce1 pairs at 6.40 Å)", "energy_meV_per_magnetic_atom": -1.8}, {"order": "spins opposed in none of the Fe2–Fe2 pairs at 3.07 Å, all of the Fe1–Fe2 pairs at 3.15 Å, half of the Ce1–Ce2 pairs at 3.94 Å and all of the Ce1–Ce1 pairs at 6.40 Å", "energy_meV_per_magnetic_atom": -1.7}, {"order": "Ce opposed to Fe", "energy_meV_per_magnetic_atom": -1.5}, {"order": "spins opposed in all of the Fe2–Fe2 pairs at 3.07 Å, none of the Fe1–Fe2 pairs at 3.15 Å, none of the Ce1–Ce2 pairs at 3.94 Å and all of the Ce1–Ce1 pairs at 6.40 Å", "energy_meV_per_magnetic_atom": -0.8}, {"order": "parallel spins", "energy_meV_per_magnetic_atom": 0}]}, "ground_state": {"method": "r²SCAN+U", "program": "dft", "energy_above_hull_meV_per_atom": 5}, "notes_on_the_results": {"notes": ["By their coarse meshes of k-points, the list's energies can be several meV off.", "The magnetic order is undecided, since the lowest states are too close to rank with confidence. One of them has opposed spins and no net moment, and the values are for another. Fe spins are parallel out to 3.07 Å, and opposed in all of the Fe1–Fe2 pairs at 3.15 Å and in none of the Fe1–Fe1 pairs at 3.18 Å.", "This is the lowest state found from 48 collinear starts. The list's distances and energies, per Ce or Fe atom, are from rougher runs with fewer k-points, on the structure relaxed from parallel spins. With the full k-points, and relaxed only where that promised a gain, this state lies 1.9 meV per Ce or Fe atom below parallel spins. Relaxing this order promised next to no gain, so its structure is the one to which the parallel start relaxed. The list leaves out further states, from −1.7 up.", "The ground state's band edges weren't searched for again with spin–orbit coupling, so its gap with that may be too wide."]}}